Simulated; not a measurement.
{"formula": "Ti3Al", "space_group": "Pm-3n", "property": "optical response and colour of a metal", "method": {"name": "r²SCAN", "program": "dft", "known_error": "In our tests on 21 metals, its reflectance near 633 nm missed the measured one by 4 percentage points in the median, but by 19 to 28 in copper, TiN and AuAl₂, and in an earlier test by 38 in VN."}, "notes": ["The spectrum is that of independent particles, without local fields or spin–orbit coupling. The free electrons' damping isn't calculated, but taken as 0.1 eV. The transitions between bands are smeared by 0.1 eV, and their lifetimes, which would smooth peaks and dips, are left out.", "A reflectance is a flat surface's at normal incidence, and the colour is that of its mirror reflection in daylight. They and ε are means over polarisations. The film is free-standing and has that mean ε, and the sunlight is AM1.5G. The sphere is far smaller than the wavelength, and a value for a range is a mean over photon energy.", "These are the figures of the magnetic order that is given, and can change much with that order. The plasma energy and colour can be far off if the moments are false. Its magnetic order, with its orbitals, has less symmetry than the structure, and so adds to any difference between polarisations. Domains, or warmth, would average that part out.", "The lowest plasmon is taken as the first energy at which ε₁ rises through zero with an ε₂ under 2, or under 5 if that zero is sharp. The strongest peak of energy loss can lie far higher. Over 8 eV ε₁ often grazes zero, so the plasmon can be many eV wide, and another zero could have counted. Its energy hasn't been tested against measurement.", "The remaining notes are on the crystal's structure and ground state.", "r²SCAN can give a metal moments that are too large, or that the real one lacks, and can choose the wrong order."], "caution": "The crystal's structure or ground state is in some doubt; see the notes after the results.", "values": {"unscreened_plasma_energy_of_free_electrons_eV": 2.4, "polarisation_of_plasmon_and_onset": "in the direction in which the crystal conducts best", "lowest_plasmon_eV": 16.4, "interband_onset_eV": null, "reflectance_percent": {"450 nm": 53, "550 nm": 58, "633 nm": 64, "650 nm": 64}, "permittivity_at_633_nm": {"ε1": -8.5, "ε2": 22}, "interband_ε2": {"0.5 eV": 99, "0.75 eV": 55, "1 eV": 50, "1.25 eV": 37, "1.5 eV": 31, "2 eV": 21, "3 eV": 13, "5 eV": 7.3}, "plasmonic_quality_−ε1/ε2_at_633_nm": 0.38, "colour_CIELAB": {"L*": 81, "a*": 2, "b*": 5, "C*": 6}, "sunlight_absorbed_by_an_opaque_piece_percent": 37, "daylight_through_a_10_nm_film_percent": 24, "width_of_hyperbolic_range_eV": null, "absorption_of_a_small_sphere_in_water_um2_per_um3": {"400 to 700 nm": 17, "700 to 1350 nm": 4.1}, "mean_interband_ε2_from_800_to_2500_nm": 49}, "structure": {"cell": {"a": 5.123}, "sites": [["Ti", "6c", 0.25, 0, 0.5], ["Al", "2a", 0, 0, 0]], "relaxed_in": "r²SCAN", "starting_structure": "a calculated one from the Alexandria database"}, "ground_state": {"method": "r²SCAN", "program": "dft", "energy_above_hull_meV_per_atom": 66, "magnetic_order": "ferromagnetic", "kind_of_order_is_decided_in_this_method": false}, "notes_on_the_results": {"notes": ["The free electrons' plasma energy is 2.40 eV (2.6 along a, 2.3 along c and 2.3 along b). The plasmon is given for light polarised in the direction in which the crystal conducts best. That polarisation's ε₁ first rises through zero at 0.16 eV, but with an ε₂ of 347 that is too damped to count as a plasmon. The lowest zero that is sharp, or has little loss, is the plasmon at 16.40 eV.", "Up to 8 eV, the mean ε₂ of the transitions between bands has a local peak of 6.3 at 6.4 eV. For light polarised in the direction in which the crystal conducts best, the ε₂ of the transitions between bands is already over 1 at 0.3 eV, the lowest energy that is looked at, so no onset is given. A clear window, in which it stays under 1 just above the plasmon, is looked for only where the plasmon lies under 5 eV.", "The absorption of a small sphere of it in water has no strong, clear peak between 0.5 and 5 eV, but rises to 71 μm² per μm³ by 5 eV. The sphere's plasmon needs ε₁ near −3.5 and a small ε₂.", "From 0.3 eV, the lowest energy that is looked at, to 0.37 eV, ε₁ is negative for one polarisation and positive for another, and that is the widest of several such stretches. But to count as hyperbolic it has to be larger in size than ε₂ in both, and no such range is 0.05 eV wide. Within that stretch it comes nearest at 0.31 eV, where ε is −13 + 211i along a and 9.3 + 159i along b.", "The order of its spins splits polarisations that the structure makes alike, so its contrast between polarisations and any hyperbolic range may owe something to that order, and aren't given as values.", "The remaining notes are on the crystal's structure and ground state.", "The crystal lies 66 meV per atom above another structure of this formula, one from the Materials Project in space group P6_3/mmc.", "The magnetic order is undecided, since the runs disagree on how the lowest states rank.", "In its magnetic order, a distortion shifts atoms by up to 0.01 Å, which is averaged out in the structure that is given."]}, "run_times": {"this_property": ["r²SCAN single point with independent-particle optics (16 atoms, 432 k-points, 140 empty bands, spin-polarised): 20 min on 16 vCPUs (AMD EPYC)."]}}